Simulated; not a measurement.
{"formula": "Ag2Au2Ga", "space_group": "Cmcm", "property": "electric field gradients and quadrupole couplings", "method": {"name": "r²SCAN", "program": "dft", "known_error": "These runs use's own PAW data, which differ from the ground state's."}, "notes": ["The gradients are for atoms at rest. Vzz is the tensor's principal value of largest size. A coupling is the size of eQVzz/h, for the isotope's tabulated quadrupole moment Q (Stone, IAEA, INDC(NDS)-0833, 2021). A site's number counts its element's sites in the structure's order.", "Spin–orbit coupling is left out, which can move the gradients at and beside Au. In our tests it moved some heavy elements' by next to nothing, and Bi's in Bi₂Se₃ by over half."], "caution": "Some of these results are doubtful; see the notes after them.", "structure": {"cell": {"a": 4.71, "b": 13.394, "c": 5.65}, "sites": [["Ag", "4a", 0, 0, 0], ["Ag", "4c", 0, 0.197, 0.25], ["Au", "4c", 0, 0.5877, 0.25], ["Au", "4c", 0, 0.8106, 0.25], ["Ga", "4c", 0, 0.3967, 0.25]], "relaxed_in": "r²SCAN", "starting_structure": "a calculated one from the Alexandria database"}, "values": {"sites": {"Ag1": {"Vzz_1e21_V_per_m2": 1.98, "asymmetry": 0.54}, "Ag2": {"Vzz_1e21_V_per_m2": 3.39, "asymmetry": 0.89}, "Au1": {"Vzz_1e21_V_per_m2": 14.2, "asymmetry": 0.33, "Vzz_axis": "along c (towards a neighbouring Ga)", "isotope": "197Au", "quadrupole_coupling_size_MHz": 188, "highest_NQR_line_MHz": 95.5}, "Au2": {"Vzz_1e21_V_per_m2": 10.0, "asymmetry": 0.05, "Vzz_axis": "along c (towards a neighbouring Ag)", "isotope": "197Au", "quadrupole_coupling_size_MHz": 132, "highest_NQR_line_MHz": 66.2}, "Ga": {"Vzz_1e21_V_per_m2": 7.01, "asymmetry": 0.39, "isotope": "69Ga", "quadrupole_coupling_size_MHz": 29.0, "highest_NQR_line_MHz": 14.9}}}, "ground_state": {"method": "r²SCAN", "program": "dft", "energy_above_hull_meV_per_atom": 65, "magnetic_order": "none"}, "notes_on_the_results": {"notes": ["By Löwdin's projections in the DFT code, Au1's d orbitals hold 9.70 electrons, and dxy + dx²−y² − (dxz + dyz)/2 − dz² is +0.02, with z along the axis of Vzz; Au2's d orbitals hold 9.72 electrons, and dxy + dx²−y² − (dxz + dyz)/2 − dz² is −0.06, with z along the axis of Vzz. These counts move charge from anions to cations, so they compare only between sites with like neighbours, and to about 0.03 electron. A positive imbalance makes Vzz more positive, but uneven p orbitals, which aren't counted, often outweigh it.", "The gradient at Au1 and Au2 is less sure than the known error says. Those of linear gold(I) were 11 to 38% too small, and those of square-planar gold(III) up to 1.9 mm/s off, most of all where the measured one is near zero.", "At Ag1, Ag2 and Ga, a coarser mesh of k-points may change the gradient by up to a quarter, or by 0.04 × 10²¹ V/m² where it is small.", "Where the asymmetry is near 1, Vzz's sign and axis say little."]}, "run_times": {"this_property": ["r²SCAN single point with electric field gradients (10 atoms, 2,160 k-points): 2.5 min on 16 vCPUs (Intel Xeon).", "r²SCAN single point with electric field gradients on a coarser k-mesh as a check (10 atoms, 1,050 k-points): 2.2 min on 4 vCPUs (Intel Xeon).", "r²SCAN single point (10 atoms, 480 k-points): 61 s on 4 vCPUs (Intel Xeon).", "Together these used 53 vCPU-minutes."]}}